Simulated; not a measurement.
{"formula": "AgF3", "space_group": "P6_122", "property": "Bader charges", "method": {"name": "r²SCAN, with Bader's analysis of the density", "program": "our DFT code", "known_error": "In our tests on over 100 crystals, our DFT code's and VASP's mean charges of an element differed by 0.01 e in the median, and by about 0.3 e at most, in perchlorates, where our DFT code's match a calculation with all the electrons."}, "notes": ["A Bader charge is not an oxidation state: in a salt it's usually smaller, and in an alloy it also counts how the atoms share the space.", "Our own script averages the atoms' charges, and gives any maximum of the density on a bond between two like atoms of a non-metal or metalloid to those atoms.", "The remaining notes are on the crystal's structure and ground state.", "In our tests on oxides and fluorides of Cu or Ag that is beyond divalent, the gap in r²SCAN was typically 45 to 65% narrower than HSE06's, which may itself be too wide."], "values": {"mean_charges_e": {"Ag": 1.58, "F": -0.53}, "mean_basin_volumes_Å3": {"Ag": 13.1, "F": 14.4}}, "structure": {"cell": {"a": 5.032, "c": 15.417}, "sites": [["Ag", "6b", 0.2792, 0.5584, 0.25], ["F", "6a", 0.2316, 0, 0], ["F", "12c", 0.1315, 0.4615, 0.6634]], "relaxed_in": "r²SCAN", "starting_structure": "a calculated one from the Materials Project"}, "ground_state": {"method": "r²SCAN", "program": "our DFT code", "energy_above_hull_meV_per_atom": 0, "magnetic_order": "none"}, "run_times": {"this_property": ["Our DFT code, r²SCAN single point with Bader charges (24 atoms, 192 k-points): 36 s on 4 vCPUs (AMD EPYC)."]}}